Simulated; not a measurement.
{"formula": "SrAu2Al2", "space_group": "P4/nmm", "property": "electron–phonon coupling and superconductivity", "method": {"name": "Harmonic phonons and their coupling to the electrons by linear response in PBEsol, with spin–orbit coupling, and then the isotropic Eliashberg equations, with an assumed μ* of 0.13, the conventional value (arXiv:cond-mat/9604124), which we take at the phonons' root mean square energy", "program": "dft", "known_error": "In our tests on 11 heavy superconductors it gave 0.4 to 3.4 times the measured transition temperatures, and typically 0.8 times."}, "notes": ["The mesh of phonons stands for a supercell 13 Å wide. The electrons' smearing of 0.4 eV, with which the phonons were calculated, can hide a weak charge-density wave. For the sums over the Fermi surface, the phonons and their coupling were interpolated onto a much denser mesh.", "Our own script gets the gap at 0 K, which is Δ and not 2Δ, from the isotropic transition by Mitrović's fit, the coherence length from that gap, and the penetration depth from λ and the plasma energy, as means over directions for a crystal without defects.", "It's in PBEsol since we don't run r²SCAN's linear response with spin–orbit coupling.", "The remaining notes are on the crystal's structure and ground state.", "A real form can lie above another if it is made at high pressure or temperature. DFT can also misrank two forms, as r²SCAN puts rutile above anatase, and hcp Co above bcc."], "caution": "Some of these results are doubtful; see the notes after them.", "values": {"electron_phonon_coupling_lambda": 0.51, "lambda_by_the_element_that_moves": {"Sr": 0.06, "Au": 0.32, "Al": 0.12}, "three_lowest_branches_share_of_lambda_percent": 37, "most_strongly_coupled_share_of_the_zone_that_gives_half_of_lambda_percent": 45, "superconducting_temperature_K": 0.63, "superconducting_temperature_at_other_mu_star_K": {"0.10": 1.1, "0.16": 0.34}, "superconducting_temperature_anisotropic_K": 0.67, "superconducting_temperature_by_mcmillans_formula_K": 0.79, "superconducting_temperature_by_allen_and_dynes_formula_K": 0.81, "superconducting_gap_meV": 0.096, "london_penetration_depth_nm": 54, "coherence_length_nm": 860, "sommerfeld_coefficient_with_phonon_enhancement_mJ_per_K2_per_mol_of_formula_units": 8.2, "states_of_both_spins_at_fermi_level_per_eV_per_atom": 0.46, "plasma_energy_eV": 4.5, "root_mean_square_fermi_speed_1e6_m_per_s": 0.59, "coupling_weighted_logarithmic_mean_phonon_energy_meV": 8.8, "coupling_weighted_root_mean_square_phonon_energy_meV": 16, "lambda_times_mean_square_phonon_energy_meV2": 130, "phonon_energy_below_which_half_of_lambda_lies_meV": 7.6, "highest_phonon_energy_meV": 36}, "structure": {"origin_choice": 2, "cell": {"a": 4.486, "c": 10.556}, "sites": [["Sr", "2c", 0.25, 0.25, 0.2491], ["Au", "2a", 0.75, 0.25, 0], ["Au", "2c", 0.25, 0.25, 0.6295], ["Al", "2b", 0.75, 0.25, 0.5], ["Al", "2c", 0.25, 0.25, 0.8753]], "relaxed_in": "r²SCAN", "starting_structure": "a calculated one from the Materials Project"}, "ground_state": {"method": "r²SCAN", "program": "dft", "energy_above_hull_meV_per_atom": 8, "magnetic_order": "none"}, "notes_on_the_results": {"notes": ["The values aren't for the structure given, but for the one to which it relaxes again in PBEsol without spin–orbit coupling, where its volume is 1.9% smaller.", "The anisotropic transition temperature is from equations that let the gap vary over the Fermi surface, and follow the density of states away from the Fermi level. At a quarter of that temperature, the middle 90% of the states at the Fermi level have gaps of 0.085 to 0.124 meV, a spread of 39% of their mean. With a transition under 1 K, that spread is unsure, and isn't among the values.", "With an eighth of the points on the mesh for the Fermi surface, λ comes out within 1%, and the transition within 0.1 K. The full mesh's density of states is within 3% of the converged one. The phonons' own mesh wasn't refined. At q = (0, 0, 0.5), q = (0.5, 0, 0.5) and q = (0.5, 0.5, 0.5) in the reciprocal axes of the cell that is given, where a distortion would double the primitive cell, the phonons are merely interpolated, so an instability there could be missed.", "The remaining notes are on the crystal's structure and ground state.", "The crystal lies 8 meV per atom above another structure of this formula, one from OQMD in space group I4/mmm."]}, "run_times": {"this_property": ["PBEsol single point, 2 runs (10 atoms): 6 s (75 k-points) and 12 s (432 k-points) on 4 vCPUs (AMD EPYC).", "PBEsol relaxation (10 atoms, 196 k-points, 5 steps): 13 s on 4 vCPUs (AMD EPYC).", "PBEsol+SOC DFPT electron–phonon coupling with its ground state, Boltzmann resistivity and Eliashberg equations (10 atoms, 216 k-points, 8-point q-mesh, 4,096-point fine k- and q-mesh): 94 min on 60 vCPUs (Intel Xeon).", "Together these used 94 vCPU-hours."]}}